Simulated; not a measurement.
{"formula": "Y12Co6Ge", "space_group": "Im-3", "property": "magnetic ground state among collinear orders", "method": {"name": "r²SCAN", "program": "dft", "known_error": "On metals of V to Ni other than oxides and halides in our tests, it told rightly whether a magnet has a net moment or is an antiferromagnet in 82 of 96, made strong magnets' net moments 14% too large on average, and gave moments to 13 of 22 that have no magnetic order. Its competing phases and elements may have used any of our builds. Put on one zero, their energies agreed within 0.13 meV per atom in nine of ten, but about one magnetic run in fifty ended in another state."}, "notes": ["The moments are spins alone, and a site's is that within a sphere whose radius is about 0.4 of its atom's shortest bond.", "The polarisation is averaged over about 0.1 eV.", "Moments that are too large can reverse the polarisation's sign, as they do in iron.", "r²SCAN puts the magnetic metals Cr, Fe and Co too low in energy beside many of their compounds, so one that has been made can seem unstable, most of all where that element is among its competing phases.", "In our tests r²SCAN made most magnetic metals' net moments too large, a few by over half. A weak moment can be several times too large, and even a large one may not be real."], "caution": "Some of these results are doubtful; see the notes after them.", "values": {"magnetic_order": "ferrimagnetic", "kind_of_order_is_decided_in_this_method": true, "net_moment_μB_per_formula_unit": 0.51, "magnetisation_T": 0.013, "site_moments_μB": {"Y": -0.13, "Co": 0.95}, "spin_polarisation_at_fermi_level_percent": 5, "list_of_orders": [{"order": "parallel spins on Co", "energy_meV_per_magnetic_atom": 0}, {"order": "spins opposed in 1/3 of the Co–Co pairs at 3.90 Å", "energy_meV_per_magnetic_atom": 13.1}, {"order": "spins opposed in all of the Co–Co pairs at 3.90 Å (0.7 μB on Co)", "energy_meV_per_magnetic_atom": 28}, {"order": "no moments", "energy_meV_per_magnetic_atom": 40}]}, "structure": {"cell": {"a": 9.659}, "sites": [["Y", "24g", 0, 0.1928, 0.3], ["Co", "12e", 0.1115, 0, 0.5], ["Ge", "2a", 0, 0, 0]], "relaxed_in": "r²SCAN", "starting_structure": "a calculated one from the Alexandria database"}, "ground_state": {"method": "r²SCAN", "program": "dft", "energy_above_hull_meV_per_atom": 42}, "notes_on_the_results": {"notes": ["By their coarse meshes of k-points, the list's energies can be several meV off.", "The sites' moments are largely cancelled by an opposed spin that is spread over the other atoms and between them.", "This is the lowest state found from eight collinear starts. The list's distances and energies, per Co, are from rougher runs with fewer k-points, on the structure relaxed from parallel spins. With the two compared states relaxed and with the full k-points, the best other state whose large spins aren't parallel lies 11.1 meV per Co higher."]}}